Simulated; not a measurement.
{"formula": "CaZnOS", "space_group": "Pnma", "property": "spin–orbit splittings at the band edges", "method": {"name": "r²SCAN with spin–orbit coupling", "program": "dft", "known_error": "In our tests on 11 semiconductors with no atom heavier than tellurium, r²SCAN's split-off energies were typically 5% under the measured ones (in Carrier and Wei, arXiv:cond-mat/0403409), while its gaps are usually too narrow, and its spin splittings have had only one test against measurement (Sakano et al., arXiv:1205.3005)."}, "notes": ["The bands, and so the gap, were made self-consistent with spin–orbit coupling, with no atom moved.", "The crystal has an inversion, which with time reversal keeps every level twofold, so no band's spins are split.", "The remaining notes are on the crystal's structure and ground state.", "The gap in r²SCAN is typically 20 to 30% too narrow, by our tests."], "values": {"r²SCAN_gap_without_the_coupling_eV": 3.25, "r²SCAN_gap_with_the_coupling_eV": 3.24, "valence_top_at": "Γ", "conduction_bottom_at": "Γ", "valence_spin_splitting_meV": 0, "valence_spin_splitting_coefficient_α_eV_Å": 0, "conduction_spin_splitting_meV": 0, "conduction_spin_splitting_coefficient_α_eV_Å": 0}, "measured": ["Measured on CaZnSO (P63mc): band gap 3.7 eV (experimental value quoted from Sambrook et al. 2007).", "Measured on ZnCaOS (hexagonal, P63mc): band gap 3.7 eV."], "structure": {"cell": {"a": 5.711, "b": 3.749, "c": 13.141}, "sites": [["Ca", "4c", 0.2479, 0.25, 0.0919], ["Zn", "4c", 0.1608, 0.25, 0.8143], ["O", "4c", 0.3143, 0.25, 0.6849], ["S", "4c", 0.2429, 0.25, 0.4171]], "relaxed_in": "r²SCAN", "starting_structure": "a calculated one from the Open Quantum Materials Database"}, "ground_state": {"method": "r²SCAN", "program": "dft", "energy_above_hull_meV_per_atom": 24, "magnetic_order": "none"}, "notes_on_the_results": {"notes": ["Without the coupling, neither edge is a threefold level that lies clear of the other bands, so no split-off energy is given.", "The remaining notes are on the crystal's structure and ground state.", "Another structure of this formula, one from the Materials Project in space group P6_3mc, lies 19 meV per atom below the crystal."]}, "run_times": {"this_property": ["r²SCAN+SOC single point with band energies (16 atoms, 32 k-points, with a search for the band edges over many further k-points): 14 s on 16 vCPUs (AMD EPYC)."]}}